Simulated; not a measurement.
{"formula": "SrF2", "space_group": "Fm-3m", "property": "relaxed structure and ground state", "method": {"name": "SCAN", "program": "VASP 6.6.1", "in_general": "The crystal is relaxed with density functional theory in VASP, a plane-wave PAW code, using SCAN, a meta-GGA functional, with spin. DFT starts from a learned potential's guess (PET-MAD or PET-OMat) where that lies near the starting structure, and from the starting structure too where the guess goes far. A few collinear magnetic orders are tried wherever a moment survives, and the relaxation keeps the starting symmetry unless such an order lowers it. All this is at 0 K, for perfectly ordered crystals, without zero-point energy, spin–orbit coupling, a Hubbard U or long-range dispersion forces. VASP gives the energies, forces and stresses, and our own optimiser moves the atoms and the cell, with the stress corrected for the finite cutoff."}, "values": {"volume_Å3_per_atom": 15.91, "density_g_per_cm3": 4.37, "formation_energy_eV_per_atom": -4.246, "band_gap_eV": 7.47, "least_direct_gap_eV": 7.57, "magnetic_order": "none"}, "structure": {"cell": {"a": 5.758}, "sites": [["Sr", "4a", 0, 0, 0], ["F", "8c", 0.25, 0.25, 0.25]], "relaxed_in": "SCAN", "starting_structure": "a measured one from the Crystallography Open Database", "before_relaxation": {"space_group": "Fm-3m", "cell": {"a": 5.8}, "sites": [["Sr", "4a", 0, 0, 0], ["F", "8c", 0.25, 0.25, 0.25]]}}, "measured": ["Measured at an unlisted temperature: a = 5.800 Å (Wyckoff, Crystal Structures, volume 1, 1963; COD 9009043). The relaxed volume is 2.2% smaller."], "notes_on_the_results": {"notes": ["Relaxed SrF₂: space group Fm-3m, 3 atoms in the primitive cell, 15.91 Å³ per atom, 4.37 g/cm³", "Neighbours: Sr has 8 F at 2.49 Å [SrF₈ cube]. F has 4 Sr at 2.49 Å.", "Formation energy: −4.246 eV per atom, from fcc Sr (space group Fm-3m, ferromagnetic in SCAN, unlike the real metal) and F₂ molecules.", "Magnetism: no moments survive from a start with parallel spins.", "Band gap (SCAN): 7.47 eV, indirect, from X to Γ. The least direct gap is 7.57 eV, at Γ."]}, "run_times": {"this_calculation": ["VASP, SCAN single point, 2 runs (3 atoms): 33 s (432 k-points) and 40 s (5×5×5 k-mesh, spin-polarised, light settings) on 4 vCPUs (AMD EPYC).", "The learned potential PET-OMat, finite-difference Hessian to precondition DFT's relaxation (3 atoms): 11 s on 4 vCPUs (Intel Xeon).", "VASP, SCAN relaxation (3 atoms, 5×5×5 k-mesh, 2 steps): 42 s on 4 vCPUs (AMD EPYC).", "VASP, SCAN single point with band energies (3 atoms, 6×6×6 k-mesh, bands at 56 k-points): 81 s on 4 vCPUs (AMD EPYC).", "Together these used 14 vCPU-minutes."]}}